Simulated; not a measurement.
{"material": "amorphous Mg₀.₅Y₀.₅O₀.₉₁N₀.₂₃ on monolayer WS₂", "family": "amorphous insulators on monolayer channels", "design": {"channel": "WS2", "host": "Y", "guest": "Mg", "share": 0.5, "nitrogen": 0.2}, "what": "one periodic stack of amorphous Mg₀.₅Y₀.₅O₀.₉₁N₀.₂₃ and monolayer WS₂, with two interfaces", "formula": "Mg29W12Y29H8N13O57S24", "method": "A stack is periodic, with one perfect trigonal prismatic sheet of 12 formula units between the two faces of a film of the insulator. The film was melted and quenched alone by the learned potential PET-MAD, with every mass set to 25 u, and four hydrogens on each face, which extra anions balance (two H₂O in an oxide). Restraints kept it within 21 Å, the anions apart, and each hydrogen on an anion near its face. That potential, with D3's dispersion, laid the sheet on the film and set the stack's height. Then r²SCAN+rVV10 relaxed its atoms for up to about eight steps at Γ, and r²SCAN at one other k-point lined up the sheet and the film's middle by the potentials at their atoms. The insulator's edges are medians over 6 cells of the glass alone, which PET-MAD quenched and r²SCAN relaxed. They are from PBE0 with 1/ε∞ of exact exchange, in one snapshot of PET-MAD's zero-point and 300 K vibrations. The sheet is cut from the 2H crystal, as r²SCAN+rVV10 relaxes that. Its edges are the free sheet's in HSE06, each moved as spin–orbit coupling moves r²SCAN's. The code is our DFT code, but for the crystal, the spin–orbit shifts and the glass's ε∞, which are VASP's.", "check_against_measurements": {"summary": "This method failed its check, against 20 barriers for holes by photoemission on MoS₂ and WS₂ of one or more layers. A change of insulator was 1.31 eV off (root mean square), where 0.5 was allowed and predicting no change gives 1.28. The values were 1.0 eV off, and the worst, one each of TiO₂ and ZnO, 2.5 eV. Three changes of channel on silica were 0.95 eV off, against 0.57. Six conduction edges by internal photoemission were from 0.4 eV too low to 1.4 eV too high. These figures are from before hydrogen was tethered to the anions in the melt. The channel's gap, which the barrier for electrons subtracts, is unchecked, as are the density, the permittivity and the bonds.", "properties": {}}, "caveats": ["The barriers rest on the dipoles of the film's faces, which the potential and the assumed amount of hydrogen set, and the standard errors leave that out. The potential feels no long-range field, and nothing keeps a film unpolarised. So a stack's barriers are for the film's middle, between faces whose own can differ by 2 eV. An insulator that is grown on a sheet may meet it quite differently, and its screening of the sheet's gap isn't included.", "A stack has a gap if r²SCAN gives it over 0.3 eV at its one k-point. The others are averaged in, and the mean is unsound if they are the majority.", "By our own rule, a cell is partly crystallised if its cations' strongest Bragg peak is over half a perfect crystal's. Glassy ones have 0.15 to 0.4 of it, and some lie between.", "The hybrid's gaps of these glasses can miss those of real films by about 2 eV either way. Silica's is 9.9 eV against a measured 8.9 (Afanas'ev and Stesmans, 2000).", "The quick quench leaves defects in some films, such as molecules of water, or silicon with under four anions."], "against_photoemission": "This very pair wasn't compared. In the check's Y₂O₃ on monolayer WS₂, the barrier for holes is 1.40 eV below one group's measured value. Nitrogen moves the valence edge, and this design may miss by another amount.", "this_stack": {"electron_barrier_ev": 2.601, "hole_barrier_ev": -0.731, "r2scan_gap_at_one_k_point_ev": 0.542}, "mean_of_all_stacks": {"electron_barrier_ev": null, "hole_barrier_ev": null, "percent_with_a_gap": 31.25}, "partly_crystallised": false, "strongest_bragg_peak_of_the_cations": 0.28, "closest_pair_across_without_hydrogen": {"atoms": "S–O", "angstrom": 2.74}, "hydrogens_on_no_anion": 0, "oxygens_with_two_or_more_hydrogens": 0, "quench_ps": 15.6, "structure_from_learned_potential": {"lattice_angstrom": [[10.97, 0.0, 0.0], [-5.485, 9.5, 0.0], [0.0, 0.0, 25.574]], "sites_fractional": [["W", 0.1553, 0.6568, 0.0604], ["S", 0.8236, 0.3251, 0.9979], ["S", 0.8199, 0.3222, 0.1205], ["W", 0.3211, 0.9905, 0.0594], ["S", 0.9873, 0.6565, 0.9995], ["S", 0.9875, 0.6564, 0.1207], ["W", 0.1531, 0.1553, 0.0595], ["S", 0.8203, 0.8238, 0.9993], ["S", 0.8203, 0.8232, 0.1216], ["W", 0.321, 0.4906, 0.0602], ["S", 0.985, 0.1547, 0.9998], ["S", 0.9886, 0.1571, 0.1209], ["W", 0.4884, 0.8224, 0.0602], ["S", 0.1548, 0.4898, 0.9987], ["S", 0.1544, 0.4902, 0.1217], ["W", 0.4898, 0.3245, 0.0586], ["S", 0.1525, 0.9884, 0.9978], ["S", 0.1526, 0.9891, 0.1198], ["W", 0.654, 0.656, 0.0603], ["S", 0.3205, 0.3232, 0.999], ["S", 0.3216, 0.3223, 0.1202], ["W", 0.8203, 0.9891, 0.0606], ["S", 0.4879, 0.6563, 0.9987], ["S", 0.4869, 0.6558, 0.1217], ["W", 0.6567, 0.1575, 0.0578], ["S", 0.3244, 0.8248, 0.0002], ["S", 0.3226, 0.8256, 0.1213], ["W", 0.8202, 0.4894, 0.0598], ["S", 0.488, 0.1559, 0.9971], ["S", 0.4922, 0.1576, 0.1181], ["W", 0.9862, 0.8226, 0.0597], ["S", 0.6558, 0.4918, 0.9981], ["S", 0.6536, 0.4887, 0.1211], ["W", 0.988, 0.3238, 0.0601], ["S", 0.6554, 0.9881, 0.9982], ["S", 0.6525, 0.9913, 0.1202], ["Mg", 0.1995, 0.3694, 0.7581], ["O", 0.6617, 0.4469, 0.7683], ["O", 0.6042, 0.2759, 0.5379], ["Mg", 0.2276, 0.982, 0.4385], ["O", 0.7073, 0.8822, 0.5705], ["Y", 0.2802, 0.6265, 0.6554], ["O", 0.3801, 0.9682, 0.3012], ["O", 0.1364, 0.0819, 0.2949], ["Y", 0.9183, 0.2467, 0.6913], ["O", 0.3516, 0.3442, 0.7296], ["Y", 0.2235, 0.7844, 0.5448], ["O", 0.4292, 0.6602, 0.5882], ["Y", 0.9938, 0.8808, 0.6792], ["Mg", 0.2997, 0.5893, 0.3941], ["Mg", 0.1268, 0.6022, 0.8354], ["O", 0.818, 0.0057, 0.8279], ["O", 0.6197, 0.4167, 0.4281], ["O", 0.4423, 0.961, 0.5174], ["O", 0.5179, 0.4859, 0.5364], ["Y", 0.9999, 0.9795, 0.8496], ["O", 0.2663, 0.7798, 0.7887], ["Mg", 0.6658, 0.0535, 0.817], ["O", 0.1122, 0.5838, 0.5893], ["Mg", 0.2848, 0.0107, 0.6373], ["N", 0.3363, 0.0828, 0.2173], ["Y", 0.5221, 0.8965, 0.5812], ["Mg", 0.4245, 0.3121, 0.6641], ["Mg", 0.6765, 0.2788, 0.7598], ["Mg", 0.1089, 0.8129, 0.7706], ["O", 0.8297, 0.7789, 0.8798], ["N", 0.7994, 0.3577, 0.6947], ["Mg", 0.4201, 0.349, 0.415], ["O", 0.304, 0.2049, 0.6059], ["Y", 0.296, 0.1479, 0.7728], ["Mg", 0.9825, 0.5209, 0.7307], ["O", 0.3455, 0.8585, 0.6327], ["Mg", 0.7309, 0.9184, 0.2679], ["Mg", 0.2504, 0.8448, 0.3501], ["O", 0.479, 0.6807, 0.3547], ["N", 0.0898, 0.8575, 0.6035], ["O", 0.7618, 0.8078, 0.6671], ["N", 0.1684, 0.6406, 0.3594], ["O", 0.9601, 0.6653, 0.6938], ["Y", 0.8011, 0.9355, 0.4962], ["N", 0.1187, 0.4501, 0.7068], ["Mg", 0.7871, 0.9829, 0.6333], ["O", 0.0199, 0.0423, 0.529], ["O", 0.9158, 0.2003, 0.4802], ["Y", 0.358, 0.9295, 0.8539], ["Y", 0.4997, 0.0145, 0.2309], ["Mg", 0.7941, 0.1932, 0.2884], ["O", 0.3964, 0.2911, 0.8485], ["Mg", 0.4476, 0.8567, 0.4526], ["Mg", 0.5414, 0.04, 0.3505], ["Mg", 0.3457, 0.1339, 0.294], ["Mg", 0.0014, 0.9507, 0.348], ["O", 0.2315, 0.4619, 0.2812], ["O", 0.7088, 0.058, 0.7399], ["O", 0.6678, 0.212, 0.391], ["O", 0.649, 0.0479, 0.6387], ["O", 0.0999, 0.1741, 0.7854], ["O", 0.9616, 0.2982, 0.3305], ["O", 0.7812, 0.5248, 0.5995], ["O", 0.9137, 0.4949, 0.4827], ["O", 0.186, 0.9692, 0.8274], ["Mg", 0.7545, 0.5169, 0.6867], ["Mg", 0.8265, 0.6778, 0.2856], ["O", 0.5756, 0.5069, 0.6673], ["Y", 0.9915, 0.3888, 0.5342], ["N", 0.2139, 0.4761, 0.8293], ["Y", 0.1321, 0.2088, 0.465], ["O", 0.815, 0.2659, 0.82], ["O", 0.7022, 0.0146, 0.3285], ["Mg", 0.4159, 0.275, 0.5409], ["Mg", 0.9989, 0.8577, 0.5373], ["Y", 0.0979, 0.1802, 0.5948], ["O", 0.6227, 0.5529, 0.2654], ["O", 0.1122, 0.8283, 0.4866], ["N", 0.5205, 0.8688, 0.8522], ["O", 0.0126, 0.101, 0.3933], ["O", 0.3919, 0.9682, 0.4078], ["O", 0.5353, 0.8243, 0.2423], ["Y", 0.6523, 0.3728, 0.3428], ["O", 0.098, 0.8634, 0.3816], ["N", 0.2694, 0.6684, 0.4731], ["Y", 0.0529, 0.5105, 0.2985], ["O", 0.5, 0.1032, 0.7869], ["Y", 0.061, 0.6576, 0.4298], ["Y", 0.2615, 0.3613, 0.8868], ["O", 0.9744, 0.079, 0.6641], ["O", 0.8053, 0.8285, 0.3187], ["Y", 0.7349, 0.8674, 0.7478], ["N", 0.1696, 0.733, 0.8969], ["Y", 0.7244, 0.5054, 0.5051], ["O", 0.8022, 0.7344, 0.5153], ["O", 0.2111, 0.9744, 0.7136], ["Mg", 0.9733, 0.2165, 0.8306], ["O", 0.4608, 0.7609, 0.7128], ["Y", 0.4878, 0.9783, 0.7088], ["O", 0.9098, 0.2498, 0.6025], ["O", 0.9771, 0.7899, 0.2338], ["N", 0.3336, 0.1793, 0.4686], ["Y", 0.4516, 0.6187, 0.2765], ["Mg", 0.1278, 0.9865, 0.2291], ["O", 0.976, 0.6036, 0.7989], ["O", 0.0672, 0.1833, 0.8911], ["O", 0.6243, 0.2047, 0.2822], ["O", 0.925, 0.8384, 0.7694], ["Mg", 0.6611, 0.8365, 0.3693], ["O", 0.4831, 0.1659, 0.6667], ["O", 0.8603, 0.5322, 0.3146], ["Y", 0.4067, 0.6875, 0.7964], ["Y", 0.643, 0.651, 0.5994], ["Mg", 0.9816, 0.6398, 0.6188], ["O", 0.8039, 0.094, 0.2282], ["Y", 0.6849, 0.2651, 0.6196], ["Y", 0.8324, 0.1531, 0.4014], ["O", 0.413, 0.2957, 0.3396], ["N", 0.6092, 0.6761, 0.7947], ["Y", 0.174, 0.2835, 0.3357], ["O", 0.1769, 0.355, 0.5376], ["N", 0.6573, 0.9315, 0.4367], ["N", 0.2683, 0.4014, 0.4187], ["Y", 0.3562, 0.5393, 0.5086], ["Mg", 0.6759, 0.8197, 0.8641], ["Mg", 0.5344, 0.5098, 0.7437], ["Y", 0.797, 0.6381, 0.815], ["Y", 0.5334, 0.1626, 0.4629], ["H", 0.9676, 0.7401, 0.2015], ["H", 0.6085, 0.4913, 0.2364], ["H", 0.3594, 0.1609, 0.1911], ["H", 0.8557, 0.1241, 0.196], ["H", 0.0881, 0.7473, 0.9068], ["H", 0.8276, 0.3388, 0.844], ["H", 0.1913, 0.6951, 0.9294], ["H", 0.4938, 0.3507, 0.8386]]}, "structure_after_r2scan": {"lattice_angstrom": [[10.97, 0.0, 0.0], [-5.485, 9.5, 0.0], [0.0, 0.0, 25.574]], "sites_fractional": [["W", 0.145, 0.5648, 0.0538], ["S", 0.8122, 0.2311, 0.9902], ["S", 0.8105, 0.2298, 0.1123], ["W", 0.3108, 0.8972, 0.0533], ["S", 0.977, 0.5644, 0.9925], ["S", 0.9763, 0.5624, 0.115], ["W", 0.1425, 0.0638, 0.0536], ["S", 0.8103, 0.7289, 0.9927], ["S", 0.8085, 0.7281, 0.1154], ["W", 0.31, 0.3987, 0.0523], ["S", 0.9751, 0.0601, 0.9918], ["S", 0.977, 0.0643, 0.1153], ["W", 0.4788, 0.7306, 0.0537], ["S", 0.1437, 0.3997, 0.9913], ["S", 0.1434, 0.3963, 0.1142], ["W", 0.4775, 0.2301, 0.0523], ["S", 0.143, 0.8988, 0.9929], ["S", 0.1452, 0.8984, 0.115], ["W", 0.6432, 0.5622, 0.0534], ["S", 0.3089, 0.2299, 0.9911], ["S", 0.311, 0.2334, 0.1128], ["W", 0.8106, 0.8955, 0.054], ["S", 0.4783, 0.5648, 0.9912], ["S", 0.4764, 0.5628, 0.1148], ["W", 0.6446, 0.0624, 0.051], ["S", 0.3146, 0.7313, 0.993], ["S", 0.312, 0.7314, 0.1154], ["W", 0.8097, 0.3968, 0.0526], ["S", 0.4755, 0.0618, 0.9902], ["S", 0.4805, 0.0638, 0.1134], ["W", 0.9768, 0.7308, 0.054], ["S", 0.6438, 0.3973, 0.991], ["S", 0.6428, 0.3949, 0.1145], ["W", 0.9782, 0.2297, 0.052], ["S", 0.6455, 0.8942, 0.9909], ["S", 0.6444, 0.8985, 0.1144], ["Mg", 0.2098, 0.4054, 0.7616], ["O", 0.6688, 0.4787, 0.7711], ["O", 0.6041, 0.3011, 0.54], ["Mg", 0.2253, 0.004, 0.4407], ["O", 0.7111, 0.909, 0.5721], ["Y", 0.2847, 0.6577, 0.6588], ["O", 0.3728, 0.9782, 0.3021], ["O", 0.1455, 0.0966, 0.2967], ["Y", 0.9215, 0.2764, 0.6926], ["O", 0.358, 0.3727, 0.7329], ["Y", 0.2291, 0.8121, 0.5485], ["O", 0.4317, 0.6869, 0.5915], ["Y", 0.0012, 0.9088, 0.6816], ["Mg", 0.3011, 0.6087, 0.3963], ["Mg", 0.1394, 0.6372, 0.8365], ["O", 0.8307, 0.0423, 0.8286], ["O", 0.6184, 0.4383, 0.4299], ["O", 0.4477, 0.9871, 0.5192], ["O", 0.5196, 0.5111, 0.5388], ["Y", 0.0109, 0.0141, 0.8528], ["O", 0.2771, 0.8147, 0.7928], ["Mg", 0.6754, 0.0894, 0.8181], ["O", 0.1163, 0.6094, 0.5922], ["Mg", 0.29, 0.0404, 0.6396], ["N", 0.3389, 0.0873, 0.2131], ["Y", 0.5269, 0.9236, 0.5834], ["Mg", 0.4274, 0.3424, 0.6657], ["Mg", 0.6814, 0.31, 0.7605], ["Mg", 0.1186, 0.847, 0.7743], ["O", 0.8405, 0.815, 0.8835], ["N", 0.8024, 0.3862, 0.6955], ["Mg", 0.4181, 0.3711, 0.4153], ["O", 0.3054, 0.2315, 0.6082], ["Y", 0.3174, 0.1803, 0.7755], ["Mg", 0.9849, 0.5487, 0.7332], ["O", 0.3514, 0.8884, 0.6351], ["Mg", 0.7242, 0.9323, 0.2683], ["Mg", 0.2442, 0.8617, 0.3528], ["O", 0.4795, 0.6932, 0.3557], ["N", 0.0946, 0.8842, 0.6065], ["O", 0.769, 0.8361, 0.6686], ["N", 0.1655, 0.6562, 0.3617], ["O", 0.9616, 0.6923, 0.6962], ["Y", 0.8038, 0.959, 0.4974], ["N", 0.1231, 0.4791, 0.7102], ["Mg", 0.7933, 0.0117, 0.6347], ["O", 0.0208, 0.0663, 0.531], ["O", 0.9148, 0.2226, 0.4815], ["Y", 0.3681, 0.9641, 0.8574], ["Y", 0.4997, 0.0173, 0.2355], ["Mg", 0.7805, 0.2129, 0.2906], ["O", 0.4235, 0.3198, 0.8512], ["Mg", 0.4495, 0.8798, 0.4549], ["Mg", 0.535, 0.0592, 0.3534], ["Mg", 0.3643, 0.1613, 0.292], ["Mg", 0.0019, 0.9678, 0.3495], ["O", 0.2262, 0.4746, 0.2808], ["O", 0.7149, 0.0873, 0.7417], ["O", 0.6681, 0.2323, 0.3923], ["O", 0.6532, 0.0756, 0.6408], ["O", 0.1361, 0.2275, 0.803], ["O", 0.9541, 0.3096, 0.3299], ["O", 0.7833, 0.5509, 0.6013], ["O", 0.9144, 0.5187, 0.4863], ["O", 0.1976, 0.0049, 0.8312], ["Mg", 0.7576, 0.545, 0.6877], ["Mg", 0.8253, 0.6946, 0.2846], ["O", 0.5793, 0.5367, 0.6694], ["Y", 0.993, 0.4115, 0.536], ["N", 0.2334, 0.5178, 0.833], ["Y", 0.1313, 0.2315, 0.4659], ["O", 0.8262, 0.3018, 0.8205], ["O", 0.6891, 0.0281, 0.327], ["Mg", 0.4161, 0.2998, 0.5426], ["Mg", 0.0021, 0.8827, 0.5402], ["Y", 0.099, 0.2044, 0.5965], ["O", 0.6235, 0.5701, 0.2641], ["O", 0.1161, 0.8524, 0.4903], ["N", 0.5338, 0.9075, 0.8568], ["O", 0.0092, 0.1169, 0.3945], ["O", 0.3887, 0.988, 0.41], ["O", 0.5291, 0.8263, 0.2409], ["Y", 0.6524, 0.3959, 0.346], ["O", 0.0929, 0.8791, 0.3853], ["N", 0.2728, 0.6909, 0.476], ["Y", 0.0515, 0.5258, 0.3012], ["O", 0.5083, 0.1342, 0.7887], ["Y", 0.0688, 0.6792, 0.4349], ["Y", 0.264, 0.3716, 0.8792], ["O", 0.9793, 0.1074, 0.6686], ["O", 0.8063, 0.8489, 0.3174], ["Y", 0.7452, 0.9008, 0.7487], ["N", 0.1718, 0.7683, 0.8986], ["Y", 0.7252, 0.5292, 0.5072], ["O", 0.8038, 0.7582, 0.5188], ["O", 0.2188, 0.0046, 0.7169], ["Mg", 0.9745, 0.248, 0.8379], ["O", 0.4658, 0.7909, 0.7154], ["Y", 0.4948, 0.0079, 0.7102], ["O", 0.9126, 0.2733, 0.6042], ["O", 0.9756, 0.8065, 0.2323], ["N", 0.3334, 0.2032, 0.4703], ["Y", 0.4472, 0.6235, 0.2789], ["Mg", 0.1358, 0.996, 0.234], ["O", 0.9832, 0.6334, 0.8017], ["O", 0.0611, 0.2119, 0.9007], ["O", 0.6053, 0.219, 0.286], ["O", 0.9366, 0.8738, 0.7732], ["Mg", 0.6576, 0.8545, 0.37], ["O", 0.4873, 0.1967, 0.6695], ["O", 0.8562, 0.5444, 0.3106], ["Y", 0.4204, 0.7247, 0.8001], ["Y", 0.6504, 0.6797, 0.6007], ["Mg", 0.9842, 0.665, 0.621], ["O", 0.7661, 0.1054, 0.227], ["Y", 0.6869, 0.2919, 0.6212], ["Y", 0.8314, 0.1714, 0.4027], ["O", 0.4174, 0.321, 0.3389], ["N", 0.6213, 0.7117, 0.7973], ["Y", 0.1705, 0.2977, 0.3364], ["O", 0.1773, 0.3775, 0.539], ["N", 0.6582, 0.9519, 0.4374], ["N", 0.2599, 0.4147, 0.4154], ["Y", 0.3585, 0.5656, 0.5147], ["Mg", 0.6884, 0.8568, 0.8657], ["Mg", 0.5413, 0.5422, 0.7458], ["Y", 0.8049, 0.671, 0.8175], ["Y", 0.5329, 0.1866, 0.465], ["H", 0.9658, 0.7548, 0.2008], ["H", 0.6065, 0.4954, 0.2401], ["H", 0.372, 0.1641, 0.1856], ["H", 0.8145, 0.14, 0.1944], ["H", 0.0845, 0.7784, 0.9004], ["H", 0.8485, 0.3905, 0.8364], ["H", 0.1646, 0.7087, 0.9299], ["H", 0.5171, 0.3808, 0.8374]]}, "definitions": "The barrier for holes is the channel's valence edge less the insulator's, and that for electrons is the insulator's conduction edge less the channel's. By our own rule, the glass's valence edge passes over one filled level for every 20 anions, which in oxides usually puts it 0.2 to 0.7 eV under the highest, and with nitrogen can put it further. Its conduction edge passes over up to as many empty levels that are spread over fewer than ten atoms.", "notes_on_the_results": {"why_null": "Most of this design's stacks have no gap, so charge can cross their interfaces and pin the line-up. The mean barriers are left null, as are those of each stack with no gap."}, "run_times": ["r²SCAN and HSE06 on the channel in our DFT code, 2 runs (3 to 12 atoms): 22 to 28 s each on 16 vCPUs (AMD EPYC, Intel Xeon).", "melt, quench and vibrations of the glass with PET-MAD, 6 runs (111 atoms): 2,197 to 2,276 s each on 4 vCPUs (AMD EPYC).", "r²SCAN relaxation of the glass in our DFT code, 6 runs (111 atoms): 124 to 615 s each on 16 vCPUs (AMD EPYC, Intel Xeon).", "levels of the glass in our DFT code, once with HSE06 and twice with dielectric-dependent PBE0, 6 runs (111 atoms): 266 to 409 s each on 16 vCPUs (AMD EPYC).", "melt and quench of the film with PET-MAD, 16 runs (136 atoms): 1,553 to 2,861 s each on 4 vCPUs (AMD EPYC).", "relaxation of the sheet on the film with PET-MAD and D3, 16 runs (172 atoms): 192 to 574 s each on 4 vCPUs (AMD EPYC, Intel Xeon).", "r²SCAN+rVV10 relaxation of the stack in our DFT code, 16 runs (172 atoms): 74 to 234 s each on 16 vCPUs (AMD EPYC)."]}